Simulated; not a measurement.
{"formula": "BaN2F", "space_group": "Pmmn", "property": "orbital make-up of the electronic states", "method": {"name": "r²SCAN, with Löwdin's projections of the states", "program": "our DFT code", "known_error": "In our tests on 61 crystals, our DFT code and VASP agreed within 0.05 eV on a centre and 1 point on a share nine times in ten, but another choice of orbitals often changes a share by 10 to 60% of itself, and typically moves a centre by 0.1 eV, or by 0.3 for an early metal's d and 0.7 for a metal's p."}, "notes": ["Our DFT code projects the states on free atoms' orbitals, made orthogonal by Löwdin's method, and our own script averages over energy, so counts and shares are approximate.", "A shell's centre is the mean energy of the middle 80% of its filled states, over all its element's atoms, and its marks are the means around their 10% and 90% points. Its count includes its share of the bonds, so a formally empty shell has one too.", "What a shell has below the lowest energy that is counted, as in the 2s bands of N, O and F, is left out, so its count can be short.", "Energies are from the Fermi level, and states are counted down to −12 eV, or −17 for Ba 5p. A shell may have gaps between its marks, so its centre is a mean and needn't be a level. Weight in a distant band can pull a mark far out, and the centre too.", "Densities of states are of both spins, and are converged to about 5%, except beside narrow peaks and in dips. Those at the Fermi level are averaged over about 0.1 eV, so beside a steep edge they take in its tail.", "The rest of the states lies in shells that aren't named, such as most elements' outer s, or in no orbital, as between the atoms. Most metals' empty p shells aren't projected on, so their neighbours' counts and shares take in part of that weight.", "The empty d shell of Ba is projected on for the shares, and not for the counts.", "The d shell of Ba is wide enough to take in part of the neighbours' states, so its weight at the Fermi level can be too high.", "These states are calculated without spin–orbit coupling, which would split Ba 5p.", "The remaining notes are on the crystal's structure and ground state.", "r²SCAN can give a metal moments that are too large, or that the real one lacks, and can choose the wrong order."], "caution": "The crystal's structure or ground state is in some doubt; see the notes after the results.", "values": {"filled_shells": {"Ba 5p": {"electrons_per_atom": 5.9, "centre_eV": -14.14, "lower_mark_eV": -14.4, "upper_mark_eV": -12.6}, "N 2p": {"electrons_per_atom": 3.4, "centre_eV": -7.2, "lower_mark_eV": -9.6, "upper_mark_eV": -2.1}, "F 2p": {"electrons_per_atom": 5.7, "centre_eV": -6.38, "lower_mark_eV": -6.9, "upper_mark_eV": -6.1}}, "states_at_the_fermi_level_per_eV_per_atom": 0.048, "mean_states_per_eV_per_atom_in_ranges_from_the_fermi_level": {"−1.5 to 0 eV": 0.17, "−0.3 to 0 eV": 0.2, "0 to 0.3 eV": 0.11, "0 to 1.5 eV": 0.39}, "shares_at_the_fermi_level_percent": {"N 2p": 85, "Ba 5d": 10, "F 2p": 1, "the rest": 4}, "states_at_the_fermi_level_per_eV_per_atom_of_its_element": {"Ba 5d": 0.02, "N 2p": 0.082, "F 2p": 0.001}}, "structure": {"origin_choice": 2, "cell": {"a": 4.27, "b": 4.688, "c": 6.892}, "sites": [["Ba", "2a", 0.25, 0.25, 0.2094], ["N", "4e", 0.25, 0.1251, 0.6341], ["F", "2b", 0.25, 0.75, 0.0248]], "relaxed_in": "r²SCAN", "starting_structure": "a calculated one from the Alexandria database"}, "ground_state": {"method": "r²SCAN", "program": "our DFT code", "energy_above_hull_meV_per_atom": 68, "magnetic_order": "ferromagnetic", "kind_of_order_is_decided_in_this_method": false}, "notes_on_the_results": {"notes": ["Within 1.5 eV of the Fermi level the density of states, per eV and atom and averaged over about 0.1 eV, is highest (0.72) at +0.45 eV. It stays above half of that from +0.28 to +1.03 eV. Unaveraged, it is under 0.002, as in a gap or a very light band, from about −5.92 to −0.82 eV.", "The remaining notes are on the crystal's structure and ground state.", "The magnetic order is undecided, since the lowest states are too close to rank with confidence.", "The ground state's bands, in r²SCAN, touch or overlap only slightly, and that functional can close a real gap."]}, "run_times": {"this_property": ["Our DFT code, r²SCAN single point with density of states, 2 runs (8 atoms, 320 k-points, 2,100-point k-mesh for the density of states, spin-polarised): 31 to 32 s each on 16 vCPUs (AMD EPYC).", "Of these, the runs added for the analysis of the shells (methods run: r²SCAN) used 8.5 vCPU-minutes.", "Of these, the runs added for the analysis of the Fermi level (methods run: r²SCAN) used 8.3 vCPU-minutes.", "A calculation may also rest on runs that weren't added for it."]}}